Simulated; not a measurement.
{"formula": "Rb2NaVOF5", "space_group": "I4mm", "property": "band gap", "method": {"name": "HSE06, without phonons or spin–orbit coupling", "program": "dft", "known_error": "In our tests on seven magnetic oxides of Ti or V, HSE06's gap was 0.9 to 2.2 eV wider than the measured one."}, "notes": ["Excitations within a partly filled d shell can absorb light far below this gap.", "Coordinates of k are in the reciprocal axes of the conventional cell.", "The remaining notes are on the crystal's structure and ground state.", "r²SCAN+U can choose the wrong magnetic order, or give one to a crystal that really has none.", "A U can give moments to a compound with one d electron that really has none, as it does the metal SrVO₃, and VO₂, whose ions really pair."], "caution": "The crystal's structure or ground state is in some doubt; see the notes after the results.", "structure": {"cell": {"a": 5.979, "c": 8.342}, "sites": [["Rb", "4b", 0, 0.5, 0], ["Na", "2a", 0, 0, 0.2486], ["V", "2a", 0, 0, 0.7335], ["O", "2a", 0, 0, 0.5369], ["F", "2a", 0, 0, 0.9765], ["F", "8c", 0.229, 0.229, 0.7574]], "relaxed_in": "r²SCAN+U (U = 1 eV on V)", "starting_structure": "a calculated one from the Alexandria database"}, "values": {"band_gap_eV": 4.18, "gap_type": "direct", "valence_top_at": "zone-boundary point k = (0.5, 0.5, 0)", "conduction_bottom_at": "zone-boundary point k = (0.5, 0.5, 0)", "least_direct_gap_eV": 4.18, "sizes_of_the_largest_moments_within_atomic_spheres_μB": {"V": 0.74}}, "ground_state": {"method": "r²SCAN+U", "program": "dft", "energy_above_hull_meV_per_atom": 0, "band_gap_eV": 2.34, "magnetic_order": "ferromagnetic", "kind_of_order_is_decided_in_this_method": false}, "notes_on_the_results": {"notes": ["Both edges belong to the majority spin.", "The remaining notes are on the crystal's structure and ground state.", "The magnetic order is undecided, since the lowest states are too close to rank with confidence.", "The gap depends on the order: in r²SCAN+U and on the same k-points, another state, with opposed spins and no net moment, has a gap that is 0.10 eV wider."]}, "run_times": {"this_property": ["HSE06 single point with band energies (10 atoms, 75 k-points, bands at 4 k-points, spin-polarised): 37 s on 16 vCPUs (Intel Xeon)."]}}